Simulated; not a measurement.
{"formula": "BSF", "space_group": "Amm2", "property": "relaxed structure and formation energy", "method": {"name": "r²SCAN+rVV10", "program": "dft", "known_error": "On crystals of molecules or chains in our tests, it missed measured formation enthalpies by 0.07 eV per atom and volumes by 3% on average; but in 131 F-rich crystals, r²SCAN+rVV10, mostly without a U, made every volume smaller than the measured one, by 6% on average. Its competing phases and elements may have used any of our builds. Put on one zero, their energies agreed within 0.13 meV per atom in nine of ten, but about one magnetic run in fifty ended in another state."}, "notes": ["A learned potential took the relaxation's first steps, and DFT finished it. No distortion of lower symmetry was looked for, except any that an order of spins or orbitals brings, so the crystal may be unstable against one.", "The hull is built from a list of measured and predicted phases of these elements, in the same method. Most of those were relaxed by a learned potential and then loosely by DFT, which in a few left the potential's cell as it was.", "The gap in r²SCAN+rVV10 is typically 20 to 30% too narrow, by our tests."], "structure": {"cell": {"a": 2.975, "b": 6.298, "c": 5.423}, "sites": [["B", "2a", 0, 0, 0], ["S", "2b", 0.5, 0, 0.1938], ["F", "2a", 0, 0, 0.7577]], "relaxed_in": "r²SCAN+rVV10", "before_relaxation": {"source": "a calculated one from the Alexandria database", "space_group": "Amm2", "cell": {"a": 2.986, "b": 6.96, "c": 6.036}, "sites": [["B", "2a", 0, 0, 0], ["S", "2b", 0.5, 0, 0.1741], ["F", "2a", 0, 0, 0.7797]]}}, "values": {"formation_energy_eV_per_atom": -1.554, "energy_above_hull_meV_per_atom": 62, "cohesive_energy_eV_per_atom": 4.98, "band_gap_eV": 2.92, "gap_is_direct": false, "least_direct_gap_eV": 3.29, "density_g_per_cm3": 2.02, "volume_Å3_per_atom": 16.94, "magnetic_order": "none", "dimensions_of_bonding": 1, "is_polar": true, "nearest_neighbours_Å": {"B–F": 1.31, "B–S": 1.82}, "neighbours": {"B": "1 F at 1.31 Å and 2 S at 1.82 Å", "S": "2 B at 1.82 Å (110° apart)", "F": "1 B at 1.31 Å"}, "lowest_mixture_of_other_formulas": [{"formula": "B2S3", "space_group": "P2_1/c", "share_of_atoms": 0.556, "formation_energy_eV_per_atom": -0.479, "structure_is_from": "Alexandria"}, {"formula": "BF3", "space_group": "P2_1/c", "share_of_atoms": 0.444, "formation_energy_eV_per_atom": -3.015, "structure_is_from": "the Materials Project"}], "energy_above_that_mixture_meV_per_atom": 52}, "notes_on_the_results": {"notes": ["Through its 2 S and 1 F, B shares corners with 2 B (B–S–B 110°).", "The strongest bonds, judged by their lengths, form chains, and the shortest contact between those is S–F at 3.40 Å.", "The formation energy is relative to α-rhombohedral B, orthorhombic S₈ and F₂ molecules.", "The crystal lies 62 meV per atom above another structure of this formula, one from our own calculations in space group P3m1, whose strongest bonds, judged by their lengths, form layers. That structure has a formation energy of −1.615 eV per atom and 13.6 Å³ per atom, and is listed with 3 atoms in its primitive cell. On its own mesh of k-points, that structure's gap is 4.2 eV in r²SCAN+rVV10.", "No moments survive from a start with parallel spins.", "The band gap is indirect, from the zone-boundary point k = (0.5, 0, 0) to the zone-boundary point k = (0.5, 0.5, 0.5). The least direct gap lies at the zone-boundary point k = (0.5, 0, 0). Here k is in the reciprocal axes of the conventional cell."]}, "run_times": {"relaxation_and_ground_state": ["The learned potential PET-MAD, first guess at the structure, which DFT may not use (3 atoms): 18 s on 4 vCPUs (Intel Xeon).", "r²SCAN+rVV10 single point (3 atoms, 168 k-points, spin-polarised): 6 s on 4 vCPUs (AMD EPYC).", "r²SCAN+rVV10 relaxation, 3 runs (3 atoms): from 7 s (180 k-points, 3 steps) to 11 s (168 k-points, 8 steps) on 4 vCPUs (AMD EPYC), summing to 28 s.", "r²SCAN+rVV10 single point with band energies, 3 runs (3 atoms, 180 k-points): from 5 s (bands at 29 k-points) to 7 s (bands at 187 k-points) on 4 vCPUs (AMD EPYC), summing to 17 s.", "Together these used 4.6 vCPU-minutes."]}}